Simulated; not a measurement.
{"formula": "Sr2YBiCu2O7", "space_group": "Ima2", "property": "magnetic ground state among collinear orders", "method": {"name": "r²SCAN", "program": "dft", "known_error": "On insulators without a U in our tests, it told rightly whether a magnet has a net moment or is an antiferromagnet in 124 of 135, missed measured ordered moments by 0.4 μB on average, and gave an order to 9 of 22 that really have none. Its competing phases and elements may have used any of our builds. Put on one zero, their energies agreed within 0.13 meV per atom in nine of ten, but about one magnetic run in fifty ended in another state."}, "notes": ["The moments are spins alone, and a site's is that within a sphere whose radius is about 0.4 of its atom's shortest bond.", "The values with spin–orbit coupling rest on a further run, with no atom moved and the spins started along c. All the others leave it out.", "r²SCAN binds monovalent Cu in oxides too weakly against divalent Cu and the metal, by about 0.1 eV for each Cu atom in our test against measurement. So it makes Cu₂O unstable against CuO and Cu, though the real one is stable."], "caution": "Some of these results are doubtful; see the notes after them.", "structure": {"cell": {"a": 24.893, "b": 5.384, "c": 5.352}, "sites": [["Sr", "8c", 0.1388, 0.0066, 0], ["Y", "4a", 0, 0, 0.0052], ["Bi", "4b", 0.25, 0.0093, 0.5217], ["Cu", "8c", 0.0662, 0.5004, 0.0047], ["O", "4b", 0.25, 0.1014, 0.9205], ["O", "8c", 0.0587, 0.7499, 0.255], ["O", "8c", 0.0582, 0.25, 0.2549], ["O", "8c", 0.1594, 0.4902, 1.0107]], "relaxed_in": "r²SCAN", "starting_structure": "a calculated one from the Materials Project"}, "values": {"magnetic_order": "antiferromagnetic", "kind_of_order_is_decided_in_this_method": true, "net_moment_μB_per_formula_unit": 0.0, "site_moments_μB": {"Cu": [0.5, -0.5]}, "with_spin_orbit": {"sizes_of_spin_moments_μB": {"Cu": 0.5}}, "without_it_on_the_same_k_points": {"sizes_of_spin_moments_μB": {"Cu": 0.5}}, "list_of_orders": [{"order": "spins opposed in all of the Cu–Cu pairs at 3.30 Å, all at 3.79 Å and all at 9.17 Å", "energy_meV_per_magnetic_atom": -69}, {"order": "the ground state's order (spins opposed in all of the Cu–Cu pairs at 3.30 Å, all at 3.79 Å and none at 9.17 Å)", "energy_meV_per_magnetic_atom": -69}, {"order": "spins opposed in none of the Cu–Cu pairs at 3.30 Å, all at 3.79 Å and all at 9.17 Å", "energy_meV_per_magnetic_atom": -60}, {"order": "spins opposed in none of the Cu–Cu pairs at 3.30 Å, all at 3.79 Å and none at 9.17 Å", "energy_meV_per_magnetic_atom": -60}, {"order": "parallel spins (0.1 μB on Cu)", "energy_meV_per_magnetic_atom": 0}]}, "ground_state": {"method": "r²SCAN", "program": "dft", "energy_above_hull_meV_per_atom": 28}, "notes_on_the_results": {"notes": ["By their coarse meshes of k-points, the list's energies can be several meV off.", "Spins are opposed in all of the Cu–Cu pairs at 3.30 Å and in all at 3.80 Å. The pairs that O bridges at over 140° are Cu–O–Cu at 3.80 Å (168 to 169°), all opposed.", "This is the lowest state found from 13 collinear starts. The list's distances and energies, per Cu, are from rougher runs with fewer k-points, on the structure relaxed from parallel spins. With the two compared states relaxed and with the full k-points, this state lies 69 meV per Cu below the state without moments. The order that is lowest in the list has no final run to set against this one, so the pattern of the opposed spins is in doubt. The list leaves out further states, from −32 up. In the list, the state at 0 is a metal.", "Without a U, the gap in r²SCAN of a compound with moments on an open d shell can be several times too narrow."]}}